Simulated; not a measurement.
{"series": "on several surfaces: first GaMe₃ binds at X–H and loses Me as CH₄; then the grafted group loses Me as CH₄ to another X–H; and in this step the grafted group loses Me as CH₄ to another X–H", "what_changes": "the surface", "about": "These values are gathered from the members' own records, and the series may have further members that aren't given here. A pair of members is compared in the methods that have both. The methods disagree on it if two put it in opposite orders, each by more than any stated margin, and it's otherwise too close to tell if one is within that margin. Signs are counted likewise. A percentage is null where the mean size is within the margin. Agreement between methods doesn't show that they're right.", "quantities": [{"quantity": "the barrier from the lowest earlier minimum on the surface to the saddle, in eV", "methods_and_checks": [{"for": ["amorphous SiO₂ with 4.1 OH per nm²"], "about": "Plane-wave PAW DFT on slabs in the DFT code, with no zero-point terms. A learned potential proposed the structures, r²SCAN+rVV10 converged them, and any other method is a single point on those. This sort of step missed our check against measurements. Against 4 measured apparent activation energies, of silanes with silica's OH and of water with Al–CH₃, with zero-point terms added, r²SCAN+rVV10 was off by 0.27 eV on average (31% of their mean size), and too low in 2. On the same structures the error was 0.26 eV (30%) in HSE06-D3(BJ), 0.28 eV (33%) in rev-vdW-DF2, 0.48 eV (56%) in RPBE. Of 5 differences over 0.3 eV between those cases, r²SCAN+rVV10 had the right sign in 3, and was off by 0.45 eV (55%) on average. One reference was measured in supercritical CO₂, and one is our slope through two measured rates. No barrier of a metal precursor, or on a nitride, was checked. As a rough test of energies, one molecule's ligand exchanges in r²SCAN+rVV10 released this share of a whole cycle's measured heat, which includes the film's condensation: 72% for Al₂O₃. RPBE has no dispersion term, so can put a state that dispersion binds, as it does a large adsorbed molecule, far too high. The methods' agreement is therefore also counted without it. A value “on a cluster” is a hybrid's on the slab, corrected to the named method on a cluster that is cut from it, and so isn't independent of that hybrid's."}, {"for": ["hydroxylated β-Ga₂O₃(010), with 5.8 terminal OH and 5.8 bridging OH per nm²"], "about": "Plane-wave PAW DFT on slabs in the DFT code, with no zero-point terms. A learned potential proposed the structures, r²SCAN+rVV10 converged them, and any other method is a single point on those. This sort of step missed our check against measurements. Against 4 measured apparent activation energies, of silanes with silica's OH and of water with Al–CH₃, with zero-point terms added, r²SCAN+rVV10 was off by 0.27 eV on average (31% of their mean size), and too low in 2. On the same structures the error was 0.26 eV (30%) in HSE06-D3(BJ), 0.28 eV (33%) in rev-vdW-DF2, 0.48 eV (56%) in RPBE. Of 5 differences over 0.3 eV between those cases, r²SCAN+rVV10 had the right sign in 3, and was off by 0.45 eV (55%) on average. One reference was measured in supercritical CO₂, and one is our slope through two measured rates. No barrier of a metal precursor, or on a nitride, was checked. As a rough test of energies, one molecule's ligand exchanges in r²SCAN+rVV10 released this share of a whole cycle's measured heat, which includes the film's condensation: 72% for Al₂O₃. RPBE has no dispersion term, so can put a state that dispersion binds, as it does a large adsorbed molecule, far too high. The methods' agreement is therefore also counted without it."}], "members": [{"member": "amorphous SiO₂ with 4.1 OH per nm²", "note": "Its own record lists a doubt. Its step draws two distant sites together, and its energies may be far lower at a closer pair. Its first exchange was kept to paired silanols, and so may be at another site than that exchange's own record has. It lies at whichever site of one amorphous patch its own search chose, so a difference from another member can be that of their sites.", "r²SCAN+rVV10": 2.27, "CCSD(T) on a cluster": 2.5, "HSE06-D3(BJ)": 2.39, "rev-vdW-DF2": 2.26, "RPBE": 2.28, "ωB97M-V": 2.49}, {"member": "hydroxylated β-Ga₂O₃(010), with 5.8 terminal OH and 5.8 bridging OH per nm²", "r²SCAN+rVV10": 1.56, "HSE06-D3(BJ)": 1.61, "rev-vdW-DF2": 1.56, "RPBE": 1.49, "ωB97M-V": 1.75}], "agreement": {"margin": 0.03, "all methods but CCSD(T) on a cluster and RPBE": {"on_each_member's_sign": {"agree": 2, "disagree": 0}, "on_each_pair's_order": {"agree": 1, "disagree": 0}}, "all methods": {"on_each_member's_sign": {"agree": 2, "disagree": 0}, "on_each_pair's_order": {"agree": 1, "disagree": 0}}, "HSE06-D3(BJ) against r²SCAN+rVV10": {"on_each_member's_sign": {"agree": 2, "disagree": 0}, "on_each_pair's_order": {"agree": 1, "disagree": 0}, "mean_difference": 0.085, "mean_absolute_difference_as_percent_of_the_mean_size": 4.4, "mean_absolute_difference_in_changes_between_members_as_percent_of_their_mean_size": 9.9}, "rev-vdW-DF2 against r²SCAN+rVV10": {"on_each_member's_sign": {"agree": 2, "disagree": 0}, "on_each_pair's_order": {"agree": 1, "disagree": 0}, "mean_difference": -0.005, "mean_absolute_difference_as_percent_of_the_mean_size": 0.3, "mean_absolute_difference_in_changes_between_members_as_percent_of_their_mean_size": 1.4}, "ωB97M-V against r²SCAN+rVV10": {"on_each_member's_sign": {"agree": 2, "disagree": 0}, "on_each_pair's_order": {"agree": 1, "disagree": 0}, "mean_difference": 0.205, "mean_absolute_difference_as_percent_of_the_mean_size": 10.7, "mean_absolute_difference_in_changes_between_members_as_percent_of_their_mean_size": 4.2}, "RPBE against r²SCAN+rVV10": {"on_each_member's_sign": {"agree": 2, "disagree": 0}, "on_each_pair's_order": {"agree": 1, "disagree": 0}, "mean_difference": -0.03, "mean_absolute_difference_as_percent_of_the_mean_size": 2.1, "mean_absolute_difference_in_changes_between_members_as_percent_of_their_mean_size": 11.3}}}, {"quantity": "the largest rise on the whole way from the reactants to the products, any desorption included, in eV", "methods_and_checks": [{"for": ["amorphous SiO₂ with 4.1 OH per nm²"], "about": "Plane-wave PAW DFT on slabs in the DFT code, with no zero-point terms. A learned potential proposed the structures, r²SCAN+rVV10 converged them, and any other method is a single point on those. This sort of step missed our check against measurements. Against 4 measured apparent activation energies, of silanes with silica's OH and of water with Al–CH₃, with zero-point terms added, r²SCAN+rVV10 was off by 0.27 eV on average (31% of their mean size), and too low in 2. On the same structures the error was 0.26 eV (30%) in HSE06-D3(BJ), 0.28 eV (33%) in rev-vdW-DF2, 0.48 eV (56%) in RPBE. Of 5 differences over 0.3 eV between those cases, r²SCAN+rVV10 had the right sign in 3, and was off by 0.45 eV (55%) on average. One reference was measured in supercritical CO₂, and one is our slope through two measured rates. No barrier of a metal precursor, or on a nitride, was checked. As a rough test of energies, one molecule's ligand exchanges in r²SCAN+rVV10 released this share of a whole cycle's measured heat, which includes the film's condensation: 72% for Al₂O₃. RPBE has no dispersion term, so can put a state that dispersion binds, as it does a large adsorbed molecule, far too high. The methods' agreement is therefore also counted without it. A value “on a cluster” is a hybrid's on the slab, corrected to the named method on a cluster that is cut from it, and so isn't independent of that hybrid's."}, {"for": ["hydroxylated β-Ga₂O₃(010), with 5.8 terminal OH and 5.8 bridging OH per nm²"], "about": "Plane-wave PAW DFT on slabs in the DFT code, with no zero-point terms. A learned potential proposed the structures, r²SCAN+rVV10 converged them, and any other method is a single point on those. This sort of step missed our check against measurements. Against 4 measured apparent activation energies, of silanes with silica's OH and of water with Al–CH₃, with zero-point terms added, r²SCAN+rVV10 was off by 0.27 eV on average (31% of their mean size), and too low in 2. On the same structures the error was 0.26 eV (30%) in HSE06-D3(BJ), 0.28 eV (33%) in rev-vdW-DF2, 0.48 eV (56%) in RPBE. Of 5 differences over 0.3 eV between those cases, r²SCAN+rVV10 had the right sign in 3, and was off by 0.45 eV (55%) on average. One reference was measured in supercritical CO₂, and one is our slope through two measured rates. No barrier of a metal precursor, or on a nitride, was checked. As a rough test of energies, one molecule's ligand exchanges in r²SCAN+rVV10 released this share of a whole cycle's measured heat, which includes the film's condensation: 72% for Al₂O₃. RPBE has no dispersion term, so can put a state that dispersion binds, as it does a large adsorbed molecule, far too high. The methods' agreement is therefore also counted without it."}], "members": [{"member": "amorphous SiO₂ with 4.1 OH per nm²", "note": "Its own record lists a doubt. Its step draws two distant sites together, and its energies may be far lower at a closer pair. Its first exchange was kept to paired silanols, and so may be at another site than that exchange's own record has. It lies at whichever site of one amorphous patch its own search chose, so a difference from another member can be that of their sites.", "r²SCAN+rVV10": 2.27, "CCSD(T) on a cluster": 2.5, "HSE06-D3(BJ)": 2.39, "rev-vdW-DF2": 2.26, "RPBE": 2.28, "ωB97M-V": 2.49}, {"member": "hydroxylated β-Ga₂O₃(010), with 5.8 terminal OH and 5.8 bridging OH per nm²", "r²SCAN+rVV10": 1.56, "HSE06-D3(BJ)": 1.61, "rev-vdW-DF2": 1.56, "RPBE": 1.49, "ωB97M-V": 1.75}], "agreement": {"margin": 0.03, "all methods but CCSD(T) on a cluster and RPBE": {"on_each_member's_sign": {"agree": 2, "disagree": 0}, "on_each_pair's_order": {"agree": 1, "disagree": 0}}, "all methods": {"on_each_member's_sign": {"agree": 2, "disagree": 0}, "on_each_pair's_order": {"agree": 1, "disagree": 0}}, "HSE06-D3(BJ) against r²SCAN+rVV10": {"on_each_member's_sign": {"agree": 2, "disagree": 0}, "on_each_pair's_order": {"agree": 1, "disagree": 0}, "mean_difference": 0.085, "mean_absolute_difference_as_percent_of_the_mean_size": 4.4, "mean_absolute_difference_in_changes_between_members_as_percent_of_their_mean_size": 9.9}, "rev-vdW-DF2 against r²SCAN+rVV10": {"on_each_member's_sign": {"agree": 2, "disagree": 0}, "on_each_pair's_order": {"agree": 1, "disagree": 0}, "mean_difference": -0.005, "mean_absolute_difference_as_percent_of_the_mean_size": 0.3, "mean_absolute_difference_in_changes_between_members_as_percent_of_their_mean_size": 1.4}, "ωB97M-V against r²SCAN+rVV10": {"on_each_member's_sign": {"agree": 2, "disagree": 0}, "on_each_pair's_order": {"agree": 1, "disagree": 0}, "mean_difference": 0.205, "mean_absolute_difference_as_percent_of_the_mean_size": 10.7, "mean_absolute_difference_in_changes_between_members_as_percent_of_their_mean_size": 4.2}, "RPBE against r²SCAN+rVV10": {"on_each_member's_sign": {"agree": 2, "disagree": 0}, "on_each_pair's_order": {"agree": 1, "disagree": 0}, "mean_difference": -0.03, "mean_absolute_difference_as_percent_of_the_mean_size": 2.1, "mean_absolute_difference_in_changes_between_members_as_percent_of_their_mean_size": 11.3}}}, {"quantity": "the reaction energy, in eV", "methods_and_checks": [{"for": ["amorphous SiO₂ with 4.1 OH per nm²"], "about": "Plane-wave PAW DFT on slabs in the DFT code, with no zero-point terms. A learned potential proposed the structures, r²SCAN+rVV10 converged them, and any other method is a single point on those. This sort of step missed our check against measurements. Against 4 measured apparent activation energies, of silanes with silica's OH and of water with Al–CH₃, with zero-point terms added, r²SCAN+rVV10 was off by 0.27 eV on average (31% of their mean size), and too low in 2. On the same structures the error was 0.26 eV (30%) in HSE06-D3(BJ), 0.28 eV (33%) in rev-vdW-DF2, 0.48 eV (56%) in RPBE. Of 5 differences over 0.3 eV between those cases, r²SCAN+rVV10 had the right sign in 3, and was off by 0.45 eV (55%) on average. One reference was measured in supercritical CO₂, and one is our slope through two measured rates. No barrier of a metal precursor, or on a nitride, was checked. As a rough test of energies, one molecule's ligand exchanges in r²SCAN+rVV10 released this share of a whole cycle's measured heat, which includes the film's condensation: 72% for Al₂O₃. RPBE has no dispersion term, so can put a state that dispersion binds, as it does a large adsorbed molecule, far too high. The methods' agreement is therefore also counted without it. A value “on a cluster” is a hybrid's on the slab, corrected to the named method on a cluster that is cut from it, and so isn't independent of that hybrid's."}, {"for": ["hydroxylated β-Ga₂O₃(010), with 5.8 terminal OH and 5.8 bridging OH per nm²"], "about": "Plane-wave PAW DFT on slabs in the DFT code, with no zero-point terms. A learned potential proposed the structures, r²SCAN+rVV10 converged them, and any other method is a single point on those. This sort of step missed our check against measurements. Against 4 measured apparent activation energies, of silanes with silica's OH and of water with Al–CH₃, with zero-point terms added, r²SCAN+rVV10 was off by 0.27 eV on average (31% of their mean size), and too low in 2. On the same structures the error was 0.26 eV (30%) in HSE06-D3(BJ), 0.28 eV (33%) in rev-vdW-DF2, 0.48 eV (56%) in RPBE. Of 5 differences over 0.3 eV between those cases, r²SCAN+rVV10 had the right sign in 3, and was off by 0.45 eV (55%) on average. One reference was measured in supercritical CO₂, and one is our slope through two measured rates. No barrier of a metal precursor, or on a nitride, was checked. As a rough test of energies, one molecule's ligand exchanges in r²SCAN+rVV10 released this share of a whole cycle's measured heat, which includes the film's condensation: 72% for Al₂O₃. RPBE has no dispersion term, so can put a state that dispersion binds, as it does a large adsorbed molecule, far too high. The methods' agreement is therefore also counted without it."}], "members": [{"member": "amorphous SiO₂ with 4.1 OH per nm²", "note": "Its own record lists a doubt. Its step draws two distant sites together, and its energies may be far lower at a closer pair. Its first exchange was kept to paired silanols, and so may be at another site than that exchange's own record has. It lies at whichever site of one amorphous patch its own search chose, so a difference from another member can be that of their sites.", "r²SCAN+rVV10": 1.45, "CCSD(T) on a cluster": 1.44, "HSE06-D3(BJ)": 1.55, "rev-vdW-DF2": 1.37, "RPBE": 1.09, "ωB97M-V": 1.49}, {"member": "hydroxylated β-Ga₂O₃(010), with 5.8 terminal OH and 5.8 bridging OH per nm²", "r²SCAN+rVV10": 0.62, "HSE06-D3(BJ)": 0.63, "rev-vdW-DF2": 0.52, "RPBE": 0.09, "ωB97M-V": 0.66}], "agreement": {"margin": 0.03, "all methods but CCSD(T) on a cluster and RPBE": {"on_each_member's_sign": {"agree": 2, "disagree": 0}, "on_each_pair's_order": {"agree": 1, "disagree": 0}}, "all methods": {"on_each_member's_sign": {"agree": 2, "disagree": 0}, "on_each_pair's_order": {"agree": 1, "disagree": 0}}, "HSE06-D3(BJ) against r²SCAN+rVV10": {"on_each_member's_sign": {"agree": 2, "disagree": 0}, "on_each_pair's_order": {"agree": 1, "disagree": 0}, "mean_difference": 0.055, "mean_absolute_difference_as_percent_of_the_mean_size": 5.3, "mean_absolute_difference_in_changes_between_members_as_percent_of_their_mean_size": 10.8}, "rev-vdW-DF2 against r²SCAN+rVV10": {"on_each_member's_sign": {"agree": 2, "disagree": 0}, "on_each_pair's_order": {"agree": 1, "disagree": 0}, "mean_difference": -0.09, "mean_absolute_difference_as_percent_of_the_mean_size": 8.7, "mean_absolute_difference_in_changes_between_members_as_percent_of_their_mean_size": 2.4}, "ωB97M-V against r²SCAN+rVV10": {"on_each_member's_sign": {"agree": 2, "disagree": 0}, "on_each_pair's_order": {"agree": 1, "disagree": 0}, "mean_difference": 0.04, "mean_absolute_difference_as_percent_of_the_mean_size": 3.9, "mean_absolute_difference_in_changes_between_members_as_percent_of_their_mean_size": 0.0}, "RPBE against r²SCAN+rVV10": {"on_each_member's_sign": {"agree": 2, "disagree": 0}, "on_each_pair's_order": {"agree": 1, "disagree": 0}, "mean_difference": -0.445, "mean_absolute_difference_as_percent_of_the_mean_size": 43.0, "mean_absolute_difference_in_changes_between_members_as_percent_of_their_mean_size": 20.5}}}]}